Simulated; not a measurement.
{"material": "amorphous Zr₅₁Cu₄₉", "family": "amorphous metals", "design": {"base": "Zr", "second": "Cu", "second_percent": 49, "third": null, "third_percent": 0, "fourth": null, "fourth_percent": 0}, "nominal_atomic_percent": {"Cu": 49.0, "Zr": 51.0}, "method": "One cell of this glass, which learned potentials quenched from the melt and DFT then relaxed. One cell's values scatter about the glass's. So fast a quench leaves more disorder than a real glass has, and the composition may really crystallise or unmix. VASP then calculated the cells in r²SCAN at one k-point, without spin. A cell counts as relaxed if no force is over 0.15 eV/Å. For the moduli, our DFT code relaxed the atoms of this cell further, to a tolerance of 0.01 eV/Å, in r²SCAN at one k-point, at VASP's volume and with spin treated as in VASP. No atom moved by more than 0.04 Å. Our DFT code then relaxed the atoms again under each of six strains, at ±1%. A cell gives no moduli if an atom then moves by over 0.15 Å. One k-point is coarse for a metal, so a finer mesh could move the moduli either way. The moduli are Voigt's averages, an upper bound. Neighbours are counted within the mean of their solid-angle shells, and their means are over the atoms. The mean bond length averages each kind of bond's median. The formation energy is from the elements' crystals and molecules, whose runs had their own cutoff and k-meshes, with no correction.", "check_against_measurements": {"summary": "Against measurements on amorphous metals, this method's mean error, and its root-mean-square error in a change, were: density 3% high and 9% (31 cases); Young's modulus 9% low and 17% (58 cases, and 2 with no value). Over amorphous materials of all sorts, they were 1% high and 2% for 50 bond lengths, and 1% high and 13% for 53 coordination numbers. No formation energy or thermal conductivity was compared. Magnetisations were compared almost only for alloys rich in Fe, Co and Ni. The spins start parallel, so a dilute alloy can keep a moment here and really be no ferromagnet, as Co₄₅Y₅₅ did, with 0.12 T. Moduli for which DFT relaxed the atoms under strain, as here, weren't compared with measurements. In those that were, a learned potential proposed how the atoms shift, which relaxes them less fully, and so gives stiffer values. So this record's method is probably further below measured moduli, on average, than that comparison shows.", "properties": {"density": {"bar": "missed, with an error in a change of 9%, against a bar of 5.5% and 80% for predicting no change", "least_change_taken_as_resolved": "10%"}, "Young's modulus": {"bar": "unchecked", "least_change_taken_as_resolved": "22%"}}}, "atoms_in_the_cell": {"Cu": 50, "Zr": 52}, "density_g_per_cm3": 7.363, "youngs_modulus_gpa": 71.806, "mean_coordination": 12.039, "mean_bond_length_angstrom": 2.909, "formation_energy_ev_per_atom": -0.046, "bulk_modulus_gpa": 116.615, "shear_modulus_gpa": 25.693, "failures": [], "structure_from_the_learned_potential": {"cubic_cell_side_angstrom": 12.124, "positions_angstrom": {"Cu": [[12.054, 2.007, 5.603], [7.372, 0.672, 4.373], [6.466, 2.943, 3.981], [9.027, 10.708, 8.389], [10.682, 0.033, 4.854], [4.129, 3.563, 3.521], [9.781, 6.387, 7.321], [4.796, 10.88, 8.945], [3.935, 10.256, 6.577], [11.465, 11.998, 0.69], [6.986, 5.979, 7.543], [0.162, 6.668, 6.874], [0.76, 11.616, 5.68], [5.792, 9.381, 4.962], [8.863, 0.164, 6.365], [3.391, 7.168, 9.939], [8.833, 4.3, 7.735], [6.269, 7.025, 5.278], [3.56, 2.927, 7.179], [11.831, 3.561, 3.513], [9.649, 0.114, 2.557], [1.925, 3.124, 2.622], [7.911, 3.496, 2.223], [9.935, 2.364, 6.841], [1.188, 1.669, 0.733], [1.031, 8.063, 10.965], [10.088, 0.332, 10.331], [10.712, 10.179, 6.353], [8.432, 1.088, 8.582], [2.264, 1.55, 5.004], [6.266, 7.072, 9.878], [10.242, 4.704, 11.628], [0.5, 3.402, 10.988], [5.578, 2.541, 11.091], [5.671, 11.328, 3.513], [3.14, 2.346, 9.648], [3.018, 8.216, 0.343], [6.773, 9.41, 8.897], [0.701, 7.899, 1.282], [4.26, 10.673, 1.492], [5.407, 3.278, 1.398], [8.247, 1.861, 11.106], [10.7, 7.557, 2.381], [0.638, 10.468, 8.171], [1.939, 6.008, 11.757], [7.376, 3.261, 9.338], [2.393, 8.678, 2.849], [8.974, 11.918, 0.209], [2.446, 4.665, 9.863], [1.391, 7.998, 8.599]], "Zr": [[10.725, 7.321, 11.792], [7.023, 1.176, 1.545], [12.038, 5.687, 9.502], [10.293, 2.95, 9.547], [1.015, 3.049, 8.03], [5.057, 4.706, 5.92], [1.382, 8.961, 6.139], [1.687, 10.723, 0.887], [3.021, 10.877, 4.141], [8.053, 8.484, 6.801], [3.007, 5.836, 2.194], [8.602, 9.243, 10.713], [2.007, 4.239, 5.022], [7.647, 7.281, 0.553], [7.084, 11.757, 10.404], [6.116, 5.428, 2.782], [7.259, 2.472, 6.592], [5.107, 8.233, 2.241], [5.323, 1.44, 8.625], [10.427, 7.752, 5.102], [11.555, 10.284, 10.7], [11.207, 0.34, 7.795], [4.09, 0.242, 11.428], [2.604, 5.918, 7.465], [8.216, 5.171, 5.178], [4.866, 7.964, 7.68], [5.269, 9.184, 11.263], [2.584, 0.217, 7.537], [8.697, 6.163, 9.71], [0.287, 4.752, 1.205], [3.65, 7.218, 4.802], [12.026, 9.938, 3.551], [6.998, 10.32, 1.374], [6.466, 11.231, 6.876], [10.838, 8.439, 8.529], [9.95, 9.797, 1.366], [3.687, 1.121, 2.321], [8.622, 10.483, 4.398], [2.572, 9.981, 9.908], [0.952, 0.736, 10.41], [9.472, 2.349, 4.088], [4.821, 1.252, 5.276], [3.129, 3.373, 0.033], [5.09, 4.653, 9.146], [0.375, 0.866, 3.11], [11.122, 4.531, 5.964], [0.645, 6.71, 3.864], [10.342, 2.266, 0.769], [8.022, 7.898, 3.369], [4.849, 6.027, 12.004], [9.757, 5.216, 2.539], [7.527, 4.254, 11.901]]}}, "structure_relaxed_by_dft": {"cubic_cell_side_angstrom": 12.134, "positions_angstrom": {"Cu": [[12.001, 1.972, 5.61], [7.303, 0.699, 4.425], [6.467, 2.963, 4.023], [9.023, 10.759, 8.365], [10.676, 12.066, 4.782], [4.143, 3.521, 3.456], [9.759, 6.417, 7.264], [4.832, 10.923, 9.016], [3.951, 10.29, 6.645], [11.483, 11.923, 0.71], [6.998, 5.979, 7.495], [0.148, 6.725, 6.825], [0.718, 11.62, 5.672], [5.817, 9.433, 5.032], [8.88, 0.237, 6.324], [3.422, 7.141, 9.947], [8.865, 4.34, 7.84], [6.25, 7.065, 5.242], [3.576, 3.017, 7.196], [11.826, 3.564, 3.536], [9.637, 0.093, 2.546], [1.935, 3.038, 2.587], [7.966, 3.431, 2.267], [9.904, 2.42, 6.88], [1.304, 1.536, 0.687], [1.08, 8.026, 10.997], [10.083, 0.245, 10.257], [10.589, 10.216, 6.348], [8.414, 1.119, 8.571], [2.194, 1.557, 4.987], [6.246, 7.105, 9.894], [10.285, 4.692, 11.666], [0.544, 3.449, 11.039], [5.639, 2.501, 11.149], [5.666, 11.324, 3.506], [3.104, 2.337, 9.685], [3.032, 8.146, 0.339], [6.808, 9.468, 8.946], [0.754, 7.832, 1.286], [4.207, 10.613, 1.525], [5.453, 3.234, 1.392], [8.351, 1.879, 11.164], [10.769, 7.491, 2.339], [0.58, 10.509, 8.162], [1.958, 5.922, 11.74], [7.399, 3.255, 9.406], [2.427, 8.725, 2.773], [9.037, 11.921, 0.189], [2.501, 4.661, 9.824], [1.344, 7.957, 8.632]], "Zr": [[10.728, 7.304, 11.762], [7.103, 1.134, 1.608], [12.029, 5.618, 9.462], [10.357, 2.924, 9.605], [1.018, 3.035, 7.989], [5.01, 4.823, 5.853], [1.418, 9.059, 6.192], [1.708, 10.709, 0.785], [3.057, 10.873, 4.223], [8.023, 8.479, 6.837], [3.009, 5.891, 2.225], [8.677, 9.309, 10.723], [2.005, 4.252, 4.956], [7.59, 7.355, 0.502], [7.068, 11.845, 10.461], [6.137, 5.417, 2.779], [7.198, 2.561, 6.612], [5.14, 8.238, 2.318], [5.317, 1.503, 8.664], [10.391, 7.864, 5.012], [11.6, 10.23, 10.684], [11.208, 0.375, 7.781], [4.006, 0.196, 11.381], [2.601, 5.931, 7.418], [8.251, 5.091, 5.162], [4.854, 8.007, 7.728], [5.215, 9.216, 11.28], [2.565, 0.266, 7.542], [8.672, 6.254, 9.716], [0.316, 4.81, 1.289], [3.599, 7.44, 4.88], [12.083, 9.934, 3.505], [6.953, 10.367, 1.315], [6.502, 11.31, 6.963], [10.832, 8.434, 8.491], [9.917, 9.748, 1.432], [3.729, 1.0, 2.315], [8.445, 10.485, 4.378], [2.594, 9.963, 9.803], [0.877, 0.783, 10.362], [9.506, 2.289, 4.115], [4.744, 1.25, 5.319], [3.153, 3.367, 0.085], [5.154, 4.698, 9.12], [0.373, 0.837, 3.07], [11.149, 4.532, 6.008], [0.636, 6.739, 3.973], [10.486, 2.26, 0.794], [8.046, 7.761, 3.383], [4.873, 6.011, 12.02], [9.759, 5.204, 2.541], [7.58, 4.288, 11.942]]}}, "run_times": ["tight r²SCAN relaxation in our DFT code, 6 runs (98 to 102 atoms): 47 to 166 s each on 16 vCPUs (AMD EPYC, Intel Xeon).", "r²SCAN relaxations in our DFT code at a strain of each sign, 26 runs (98 to 102 atoms): 59 to 247 s each on 16 vCPUs (AMD EPYC, Intel Xeon)."]}